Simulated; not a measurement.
{"film": "amorphous In–Ga oxide (In:Ga = 1:1)", "defect": "one added O", "series": "Added O atoms in amorphous In–Ga oxide (In:Ga = 1:1), from site to site", "method": "Plane-wave PAW DFT in our DFT code, at the one k-point (¼, ¼, ¼) and at the film's own fixed lattice. r²SCAN found the structures, with the middle of a smooth cutoff at 330 eV in the searches and then at 540 eV. HSE06, DD-PBE0 and HISS are single points at those structures, at 510 eV. DD-PBE0 has 1/ε∞ = 0.275 of exact exchange, by the film's calculated ε∞, and HISS is a double range-separated hybrid. An even number of electrons was relaxed without spin, and then tested for a lower magnetic state in r²SCAN, but in the hybrids only at a peroxide's saddles with a narrow gap. \"HSE06, relaxed\" is no single point, but has each structure converged again in HSE06. At each charge DFT relaxed starting structures about the site. Where a first round of those gave a form of the wanted sort, with an even number of electrons, a learned potential proposed more. The lowest form of that sort was taken, which needn't be the lowest in the cell. Where hops were searched, it then settled, step by step, into any lower minimum that it reaches with its charge kept, either over less than 0.2 eV or, if that minimum is no hop away, by a way no higher than its lowest hop. The film wasn't annealed about it. At −2 the added O is an oxide ion like the rest, and is taken to be the one that is left over when all O are matched to the perfect film's sites by the least movement. At 0 two O are bonded, as a peroxide. The first starts lay within about 3.5 Å of the chosen O, and were followed wherever they relaxed to. The charge −1, which has one hole within 4.2 Å of the added O, was searched from their forms. A single hole counts as trapped if two atoms have at least 0.45 of its spin in r²SCAN, by Hirshfeld's moments. r²SCAN tends to spread a hole, and to distort the film too little about it. It may find none where a hybrid would, and the hybrids' single points may bind one too weakly. That, or a missed form, would make the correlation energy U too low. So a hole was also relaxed in HSE06 directly, with the metals pushed back from one O near the defect, and the spin set there. It began from r²SCAN's lowest minimum, or from the form with no hole, and r²SCAN's starts may include its result. In \"HSE06, relaxed\", levels and comparisons between sites take the lower of the two forms, unless that hole went over 4.2 Å away. Where it's over 0.1 eV the lower, those comparisons leave out the other methods' values that involve this charge, as a film's means always do. They leave out those values in every method where HSE06's hole didn't stay at the defect, and r²SCAN's lies over 0.2 eV above one that spread or went elsewhere. A formation energy has the Fermi level at the same method's conduction edge, counts O from ½O₂ at rest, and has Kumagai and Oba's correction for a charge's images. A level (q/q′) is the Fermi level at which those charges' lowest forms tie. Unless they say otherwise, levels are counted from the same method's conduction edge in the perfect cell, with its atoms at rest, so a positive one is in the band. The valence edge is that cell's highest filled level, and a level under it means that the holes would rather be in the band. Two charges' forms may lie at different places, and what is calculated from both then includes the energy of that move. The edges are from a 2×2×2 mesh through Γ. Electrons that spread over more than a quarter of the atoms are the band's, and give no value. Atoms' charges and spins, lengths and harmonic wavenumbers are r²SCAN's, the last with all but the defect's own atoms held. A free energy adds the ideal gases, those atoms' modes and an O₂'s spin states, less the chosen O's three modes for each O of the film that those atoms include or replace, and no other change in the film's vibrations or edges. To see whether the glass itself had relaxed, each of r²SCAN's forms was undone and relaxed, which can miss a gain. A form one hop away wasn't, and may include one. It's the end of a hop that was recorded, and others may end lower. In, Ga and Zn count as bonded to O, F or N within 2.65, 2.35 and 2.5 Å, and to Cl within 0.35 more. Two anions are bonded within 2.1 Å, or 2.3 with Cl. A metal's count of O leaves out an added O₂. Its bond to O is broken or made if it passes that length by 0.15 Å on both sides. Coordinates are in Å from the middle of the defect's anions, or from the O that has most of a lone hole, as are a form's distances to the chosen site and to other forms. The film's change leaves out any atom that is added or taken out, with its bonds.", "film's_making": "The film is modelled by 8 cubic, periodic and stoichiometric cells of 180 atoms, with no surface and no hydrogen of their own. A learned potential cooled each from a melt, at 10 K/ps from 1,900 to 700 K, at no pressure. r²SCAN relaxed the cells to zero pressure, though a cube keeps a shear stress of about 1 GPa, and aged them: it put a vacancy (neutral, and +2) or a proton at each O, or a hydride beside each metal atom, relaxed, undid that and relaxed again, and kept any form that was over 0.04 eV lower with no O–O or metal–metal bond. A wider search can still find lower ones. A sputtered or ALD film isn't made so, and its structure may differ.", "known_errors": "At 30 sites of ten such defects in three compositions, r²SCAN's search was repeated with up to twice the starts and other random shakes. Of their 55 forms, 51 kept their energy within 0.05 eV. The other four differed by 0.3 to 0.5 eV (20 to 35% of r²SCAN's mean gap), two each way, so a search can miss a lower form. In cells four times as large, relaxed again in r²SCAN at the lower cutoff and with no new search, 55 formation energies moved by 0.13 eV, and 39 levels by 0.12 (root mean squares; both about 9% of that gap). Those of charged added O, of two holes and of two trapped electrons moved by up to 0.5. At the same structures, 16 r²SCAN levels differed in VASP by 0.04 eV, and 47 formation energies by 0.08 (root mean squares; 3 and 6% of that gap). From each method's conduction edge, 27 two-electron levels of added O, and of N, F or Cl in an O's place, lay on average 0.60 eV higher in r²SCAN than in the RPA with G₀W₀'s edge, and 0.42 higher in HSE06 (20 and 14% of G₀W₀'s gap). DD-PBE0's and HISS's differed from the RPA's by 2 and 4% of it (root mean squares).", "lab_check": "No energy or level of this defect in an amorphous film was compared with a measurement, so those and their trends with composition are unchecked. We found no sound measured energy of a peroxide of In, Ga or Zn. In crystals, the enthalpies of making Li₂O₂, SrO₂ and BaO₂ from their metals' oxides and O₂ were compared with measured ones, at 298 K and with r²SCAN's harmonic modes. HSE06's were too high by 0.29 eV for each added O (a root mean square; 49% of their size), which misses our bar of 0.2 eV, DD-PBE0's by 49%, HISS's by 41% and r²SCAN's by 27%. HSE06's changes between metals were off by 17% of the measured changes, within our bar of 50%. HSE06's gap of amorphous InGaZnO₄ is 21% under measured ones, and DD-PBE0's and HISS's are 8 to 9% over.", "cell": {"atoms": "In36 Ga36 O108", "side_Å": 13.2, "film's_density_g/cm³": 6.02}, "site": "cell 3, site 149, an O that was chosen at random, apart from its cell's others", "cell's_gap_eV": {"r²SCAN": 1.75, "HSE06": 2.8, "DD-PBE0": 3.75, "HISS": 3.79, "HSE06, relaxed": 2.83}, "calculated_static_permittivity_in_the_correction": 12.9, "charges": [{"charge": "0", "starting_structures": "57", "it_is": "a peroxide ion", "bonds": ["O–O at 1.488 Å"], "its_anions": [{"atom": "O", "its_metals_(and_how_many_O_each_has)": "Ga at 1.91 Å (4 O), In at 2.34 Å (6 O)", "Bader_charge_e": -0.7}, {"atom": "O", "its_metals_(and_how_many_O_each_has)": "In at 2.13 Å (6 O), In at 2.28 Å (6 O)", "Bader_charge_e": -0.72}], "from_the_chosen_site_Å": 2.86, "film's_change": {"furthest_move": "Ga by 0.75 Å", "move_over_0.5_Å": "1 Ga, 2 In and 1 O", "bonds_broken": "1 In–O and 2 Ga–O", "bonds_made": "3 In–O and 1 Ga–O"}, "atoms_within_3.5_Å_xyz": "O 0.24 0.69 0.15; O -0.24 -0.69 -0.15; Ga 0.89 0.41 1.93; In 0.20 -0.79 -2.23; In 2.47 0.73 -0.56; O -0.53 -0.46 2.64; O 2.37 -0.55 1.31; In -1.34 -2.07 1.29; O 2.17 -1.34 -1.23; O -1.85 -0.34 -2.30; In -2.13 1.23 1.78; O -2.52 1.74 -0.44; O -2.94 -0.55 0.88; Ga 2.00 -2.46 0.22; Ga -3.05 0.06 -0.92; O 1.33 0.97 -2.74; O 0.49 -3.04 1.09; O 2.09 2.77 -0.30", "its_own_atoms'_wavenumbers_cm⁻¹": [871, 538, 491, 290, 262, 191], "highest_filled_Kohn–Sham_level,_where_it's_over_the_valence_edge_and_lies_at_the_defect,_from_the_conduction_edge_eV": {"HSE06, relaxed": -2.64}, "formation_energy_eV": {"r²SCAN": 0.71, "HSE06": 0.99, "DD-PBE0": 1.0, "HISS": 1.05, "HSE06, relaxed": 0.99}, "to_add_for_a_free_energy_eV": {"against": "0.2 bar of O₂"}}, {"charge": "−1", "starting_structures": "9, of which 1 trapped their charge on other atoms", "its_anions": [{"atom": "O", "its_metals_(and_how_many_O_each_has)": "Ga at 1.99 Å (6 O), In at 2.11 Å (6 O), In at 2.12 Å (6 O), In at 2.32 Å (6 O)", "Bader_charge_e": -1.3}], "atoms_with_at_least_0.1_of_the_hole's_spin": [{"atom": "O", "its_metals_(and_how_many_O_each_has)": "Ga at 1.89 Å (5 O), In at 2.16 Å (6 O), In at 2.34 Å (6 O)", "Bader_charge_e": -1.05, "spin": 0.42, "is_the_defect's_own_atom": false}, {"atom": "O", "its_metals_(and_how_many_O_each_has)": "Ga at 1.81 Å (4 O), Ga at 2.06 Å (6 O), In at 2.25 Å (6 O)", "Bader_charge_e": -1.09, "spin": 0.38, "from_the_first_Å": 2.33, "is_the_defect's_own_atom": false}, {"atom": "O", "its_metals_(and_how_many_O_each_has)": "Ga at 1.84 Å (4 O), Ga at 1.98 Å (5 O), In at 2.14 Å (6 O)", "Bader_charge_e": -1.26, "spin": 0.12, "from_the_first_Å": 2.45, "is_the_defect's_own_atom": false}], "from_the_chosen_site_Å": 3.92, "film's_change": {"furthest_move": "O by 1.32 Å", "move_over_0.5_Å": "3 O and 1 Ga", "bonds_broken": "1 In–O and 1 Ga–O", "bonds_made": "1 In–O and 2 Ga–O"}, "atoms_within_3.5_Å_xyz": "O 0.00 0.00 0.00; Ga -0.15 -0.91 1.76; In 0.42 1.82 0.99; In 1.22 -1.41 -1.00; In -1.21 0.59 -1.89; O -1.31 0.88 1.97; O 1.19 -2.08 1.01; O 0.56 -0.13 -2.67; O -0.46 2.54 -1.01; O 1.25 0.40 2.51; O -0.66 -2.47 -1.32; O -1.81 -2.00 1.31; O -2.94 0.25 -0.83; O 2.56 1.56 0.96; In -3.07 -0.11 1.15", "formation_energy_eV": {"r²SCAN": -0.3, "HSE06": 0.04, "DD-PBE0": -0.35, "HISS": -0.31, "HSE06, relaxed": 0.0}, "of_which_the_images'_correction_in_r²SCAN_eV": 0.09, "the_hole_as_it_relaxed_in_HSE06_directly,_with_that_method's_lengths_and_spins": {"its_anions": [{"atom": "O", "its_metals_(and_how_many_O_each_has)": "Ga at 1.99 Å (6 O), In at 2.11 Å (6 O), In at 2.11 Å (6 O), In at 2.32 Å (6 O)"}], "atoms_with_at_least_0.1_of_the_hole's_spin": [{"atom": "O", "its_metals_(and_how_many_O_each_has)": "Ga at 1.90 Å (5 O), In at 2.15 Å (6 O), In at 2.37 Å (6 O)", "spin": 0.49, "is_the_defect's_own_atom": false}, {"atom": "O", "its_metals_(and_how_many_O_each_has)": "Ga at 1.81 Å (4 O), Ga at 2.06 Å (6 O), In at 2.24 Å (6 O)", "spin": 0.39, "from_the_first_Å": 2.25, "is_the_defect's_own_atom": false}], "from_the_chosen_site_Å": 3.93, "from_the_other_charges'_forms_Å": {"0": 4.5, "−2": 0.1}, "film's_change": {"furthest_move": "O by 1.31 Å", "move_over_0.5_Å": "3 O and 1 Ga", "bonds_broken": "1 In–O and 1 Ga–O", "bonds_made": "1 In–O and 2 Ga–O"}, "formation_energy_eV": {"HSE06, relaxed": 0.0}}}, {"charge": "−2", "starting_structures": "39", "it_is": "an oxide ion", "its_anions": [{"atom": "O", "its_metals_(and_how_many_O_each_has)": "Ga at 2.03 Å (6 O), In at 2.10 Å (6 O), In at 2.12 Å (6 O), In at 2.33 Å (6 O)", "Bader_charge_e": -1.29}], "from_the_chosen_site_Å": 3.94, "film's_change": {"furthest_move": "O by 1.29 Å", "move_over_0.5_Å": "3 O and 1 Ga", "bonds_broken": "1 In–O and 1 Ga–O", "bonds_made": "1 In–O and 2 Ga–O"}, "atoms_within_3.5_Å_xyz": "O 0.00 0.00 0.00; Ga -0.24 -0.92 1.80; In 1.23 -1.39 -1.00; In 0.57 1.72 1.10; In -1.20 0.60 -1.91; O -1.40 0.86 1.87; O 1.14 -2.07 1.03; O 0.56 -0.13 -2.69; O -0.48 2.53 -1.07; O -0.66 -2.46 -1.36; O 0.99 0.38 2.77; O -1.90 -2.04 1.23; O -2.97 0.20 -0.93; O 2.65 1.43 0.90; In -3.15 -0.10 1.06", "its_own_atoms'_wavenumbers_cm⁻¹": [598, 439, 367], "highest_filled_Kohn–Sham_level,_where_it's_over_the_valence_edge_and_lies_at_the_defect,_from_the_conduction_edge_eV": {"r²SCAN": -1.27, "HSE06": -2.29, "HSE06, relaxed": -2.32}, "formation_energy_eV": {"r²SCAN": -1.37, "HSE06": -1.41, "DD-PBE0": -2.23, "HISS": -2.3, "HSE06, relaxed": -1.48}, "of_which_the_images'_correction_in_r²SCAN_eV": 0.38, "to_add_for_a_free_energy_eV": {"against": "0.2 bar of O₂", "100 °C": 0.4}}], "between_the_charges'_forms_in_r²SCAN_Å": {"0 and −1": 4.5, "0 and −2": 4.6, "−1 and −2": 0.1}, "levels_from_the_conduction_edge_eV": {"(0/−2)": {"r²SCAN": -1.04, "HSE06": -1.2, "DD-PBE0": -1.61, "HISS": -1.68, "HSE06, relaxed": -1.24}, "(0/−1)": {"r²SCAN": -1.01, "HSE06": -0.95, "DD-PBE0": -1.35, "HISS": -1.36, "HSE06, relaxed": -0.99}, "(−1/−2)": {"r²SCAN": -1.07, "HSE06": -1.45, "DD-PBE0": -1.88, "HISS": -1.99, "HSE06, relaxed": -1.48}}, "those_levels_over_the_valence_edge_eV": {"(0/−2)": {"r²SCAN": 0.71, "HSE06": 1.6, "DD-PBE0": 2.13, "HISS": 2.11, "HSE06, relaxed": 1.6}, "(0/−1)": {"r²SCAN": 0.74, "HSE06": 1.85, "DD-PBE0": 2.39, "HISS": 2.43, "HSE06, relaxed": 1.84}, "(−1/−2)": {"r²SCAN": 0.68, "HSE06": 1.35, "DD-PBE0": 1.87, "HISS": 1.8, "HSE06, relaxed": 1.36}}, "correlation_energy_U,_the_second_electron's_level_less_the_first's_eV": {"r²SCAN": -0.06, "HSE06": -0.49, "DD-PBE0": -0.52, "HISS": -0.63, "HSE06, relaxed": -0.48}, "stablest_of_these_charges_at_the_conduction_edge,_before_any_hop": {"r²SCAN": "−2", "HSE06": "−2", "DD-PBE0": "−2", "HISS": "−2", "HSE06, relaxed": "−2"}, "those_methods_agree_on_it": true, "notes": ["At charge 0, the film doesn't go back once the defect is undone, but in r²SCAN stays 0.12 eV over where it began.", "At charge −1, the film doesn't go back once the defect is undone, but in r²SCAN stays 0.22 eV over where it began.", "At charge −2, the film doesn't go back once the defect is undone, but in r²SCAN stays 0.22 eV over where it began."], "note_on_the_runs": "A run of rough relaxations has up to four, with the time of all and the steps of the longest.", "run_times": ["rough r²SCAN relaxations of a search, in our DFT code, 39 runs (180 to 181 atoms): 143 to 3,846 s each on 4 vCPUs (AMD EPYC, Intel Xeon).", "relaxations with a learned potential, and not DFT, 2 runs (181 atoms): 6 to 7 s each on one shared H100.", "r²SCAN relaxation and single point, in our DFT code, 6 runs (180 to 181 atoms): 217 to 713 s each on 8 vCPUs (AMD EPYC, Intel Xeon).", "single points in HSE06, DD-PBE0, HISS, with the search for lower states, in our DFT code, 3 runs (181 atoms): 40 to 128 s each on one H100.", "HSE06 relaxation and single point, in our DFT code, 4 runs (181 atoms): 23 to 60 s each on one H100.", "r²SCAN force constants by finite differences, in our DFT code, 3 runs (180 to 181 atoms): 281 to 543 s each on 8 vCPUs (AMD EPYC).", "the molecule O₂ in each method, in our DFT code (2 atoms): 256 s on 8 vCPUs (AMD EPYC).", "rough r²SCAN relaxations of a search, in our DFT code (180 atoms): 62 s on 8 vCPUs (AMD EPYC).", "r²SCAN relaxation and single point, in our DFT code (180 atoms): 14 s on one H200.", "single points in HSE06, DD-PBE0, HISS, with the search for lower states, in our DFT code (180 atoms): 44 s on one H200.", "HSE06 relaxation and single point, in our DFT code (180 atoms): 23 s on one H200.", "single points in r²SCAN, HSE06, DD-PBE0, HISS, with the search for lower states, in our DFT code (180 atoms): 140 s on one H200.", "single points in HSE06, with the search for lower states, in our DFT code (180 atoms): 39 s on one H200."]}